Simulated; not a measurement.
{"formula": "Yb2O2(CN2)", "space_group": "P-3m1", "property": "relaxed structure and formation energy", "method": {"name": "r²SCAN", "program": "our DFT code", "known_error": "On compounds other than oxides and halides in our tests, it missed measured formation enthalpies by 0.06 eV per atom and volumes by 1.6% on average."}, "notes": ["A learned potential took the relaxation's first steps, and DFT finished it. No distortion of lower symmetry was looked for, except any that an order of spins or orbitals brings, so the crystal may be unstable against one.", "The values with spin–orbit coupling rest on a further run, with no atom moved and the spins started along c. All the others leave it out. In our tests on six compounds, our DFT code and VASP differed by 0.01 eV per atom on average in the coupling's effect on the formation energy.", "The hull is built from a list of measured and predicted phases of these elements, in the same method. Most of those were relaxed by a learned potential and then loosely by DFT, which in a few left the potential's cell as it was.", "The formation energy is relative to fcc Yb, graphite, O₂ molecules and N₂ molecules.", "r²SCAN binds trivalent Yb too weakly, by about 0.6 eV for each Yb atom beyond its usual error, and divalent YbCl₂ by 0.4, in our tests against measurement. It also puts Yb's filled 4f levels too high, which narrows the gap of a compound of divalent Yb or closes it.", "Beside the open 4f shell of trivalent Ce, Eu or Yb, the gap in r²SCAN usually opens at the 4f levels, and was 4 to 8 times too narrow in our tests on five oxides.", "r²SCAN can choose the wrong magnetic order, or give one to a crystal that really has none."], "caution": "Some of these results are doubtful; see the notes after them.", "values": {"formation_energy_eV_per_atom": -2.084, "energy_above_hull_meV_per_atom": 0, "cohesive_energy_eV_per_atom": 5.93, "band_gap_eV": 0.4, "gap_is_direct": true, "least_direct_gap_eV": 0.4, "density_g_per_cm3": 7.5, "volume_Å3_per_atom": 13.22, "magnetic_order": "ferromagnetic", "kind_of_order_is_decided_in_this_method": false, "net_moment_μB_per_formula_unit": 2.0, "formation_energy_with_spin_orbit_eV_per_atom": -2.119, "band_gap_with_spin_orbit_eV": 0.32, "dimensions_of_bonding": 3, "is_polar": false, "nearest_neighbours_Å": {"C–N": 1.23, "Yb–O": 2.19}, "neighbours": {"Yb": "4 O (3 at 2.19 and 1 at 2.26 Å) and 3 N at 2.51 Å", "C": "2 N at 1.23 Å (180° apart)", "O": "4 Yb (3 at 2.19 and 1 at 2.26 Å)", "N": "1 C at 1.23 Å and 3 Yb at 2.51 Å"}, "shortest_distances_of_other_pairs_Å": {"Yb–Yb": 3.55}, "lowest_mixture_of_other_formulas": [{"formula": "Yb2(CN2)3", "space_group": "R-3c", "share_of_atoms": 0.524, "formation_energy_eV_per_atom": -0.742, "structure_is_from": "the Materials Project"}, {"formula": "Yb2O3", "space_group": "Ia-3", "share_of_atoms": 0.476, "formation_energy_eV_per_atom": -3.469, "structure_is_from": "the Materials Project"}], "energy_above_that_mixture_meV_per_atom": -44}, "structure": {"cell": {"a": 3.638, "c": 8.073}, "sites": [["Yb", "2d", "1/3", "2/3", 0.3226], ["C", "1a", 0, 0, 0], ["O", "2d", "1/3", "2/3", 0.6025], ["N", "2c", 0, 0, 0.1519]], "relaxed_in": "r²SCAN", "before_relaxation": {"source": "a calculated one from the Materials Project", "space_group": "P-3m1", "cell": {"a": 3.753, "c": 8.331}, "sites": [["Yb", "2d", "1/3", "2/3", 0.3276], ["C", "1a", 0, 0, 0], ["O", "2d", "1/3", "2/3", 0.601], ["N", "2c", 0, 0, 0.1483]]}}, "notes_on_the_results": {"notes": ["Through its 4 O and 3 N, Yb shares edges with 9 Yb. That count leaves out C.", "Another structure of this formula, one built by analogy with a form of Y₂CO₂N₂, in space group P6_3/mmc, lies 1 meV per atom above the crystal, which counts as a tie, and has nearly the same volume.", "The relaxed crystal is itself among the listed phases, one from the Materials Project, and the Materials Project or the COD lists a sample in its space group.", "The magnetic order is undecided, since the lowest states are too close to rank with confidence.", "The gap depends on the order: in r²SCAN and on the same k-points, another state, with opposed spins and no net moment, has a gap that is 0.11 eV wider.", "The band gap is direct, at A. Both edges of the gap belong to the minority spin.", "Spin–orbit coupling changes the gap by at most a third, and on average narrows the direct gaps by under a third of the least one, so the bands are taken not to be inverted by it."]}, "run_times": {"relaxation_and_ground_state": ["Our DFT code, r²SCAN single point, 9 runs: from 6 s (7 atoms, 243 k-points, light settings) to 25 s (7 atoms, 500 k-points, spin-polarised) on 4 vCPUs, summing to 2.4 min.", "Our DFT code, r²SCAN single point, 7 runs (spin-polarised): from 12 s (14 atoms, 288 k-points) to 2.4 min (28 atoms, 144 k-points) on 16 vCPUs, summing to 4.2 min.", "Our DFT code, r²SCAN relaxation (7 atoms, 243 k-points, spin-polarised, 8 steps): 35 s on 16 vCPUs (AMD EPYC).", "Our DFT code, r²SCAN single point with band energies (7 atoms, 576 k-points, bands at 191 k-points, spin-polarised): 15 s on 16 vCPUs (AMD EPYC).", "Our DFT code, r²SCAN single point with band energies, 2 runs (7 atoms, spin-polarised): 14 s (144 k-points, bands at 14 k-points) and 25 s (576 k-points, bands at 15 k-points) on 4 vCPUs (AMD EPYC).", "Our DFT code, r²SCAN+SOC single point with band energies (7 atoms, 144 k-points, bands at 14 k-points): 46 s on 4 vCPUs (AMD EPYC).", "Our DFT code, r²SCAN+SOC single point with band energies (7 atoms, 144 k-points, with a search for the band edges over many further k-points): 29 s on 16 vCPUs (AMD EPYC).", "Together these used 1.7 vCPU-hours."]}}